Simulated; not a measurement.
{"formula": "C19H13Cl2NO2S", "space_group": "P-1", "property": "orbital make-up of the electronic states", "method": {"name": "r²SCAN+rVV10, with Löwdin's projections of the states", "program": "our DFT code", "known_error": "In our tests on 61 crystals, our DFT code and VASP agreed within 0.05 eV on a centre and 1 point on a share nine times in ten, but another choice of orbitals often changes a share by 10 to 60% of itself, and typically moves a centre by 0.1 eV, or by 0.3 for an early metal's d and 0.7 for a metal's p."}, "notes": ["Our DFT code projects the states on free atoms' orbitals, made orthogonal by Löwdin's method, and our own script averages over energy, so counts and shares are approximate.", "A shell's centre is the mean energy of the middle 80% of its filled states, over all its element's atoms, and its marks are the means around their 10% and 90% points. Its count includes its share of the bonds, so a formally empty shell has one too.", "Energies are from the valence-band top, and states are counted down to −12 eV. A shell may have gaps between its marks, so its centre is a mean and needn't be a level. Weight in a distant band can pull a mark far out, and the centre too.", "The shares of the highest filled and the lowest empty state are means over any states that are degenerate with them. Those within 0.3 eV can differ, since a flatter band nearby can outweigh that state.", "The rest of the states lies in shells that aren't named, such as most elements' outer s, or in no orbital, as between the atoms.", "The remaining notes are on the crystal's structure and ground state.", "In a crystal of molecules, the gap in r²SCAN+rVV10 was typically 35 to 45% narrower than by G₀W₀ in our tests."], "caution": "Some of these results are doubtful; see the notes after them.", "values": {"filled_shells": {"C 2p": {"electrons_per_atom": 2.7, "centre_eV": -5.05, "lower_mark_eV": -9.4, "upper_mark_eV": -1.2}, "H 1s": {"electrons_per_atom": 0.7, "centre_eV": -5.73, "lower_mark_eV": -9.6, "upper_mark_eV": -3.0}, "O 2p": {"electrons_per_atom": 4.6, "centre_eV": -4.12, "lower_mark_eV": -7.2, "upper_mark_eV": -1.5}, "N 2p": {"electrons_per_atom": 2.9, "centre_eV": -5.77, "lower_mark_eV": -10.8, "upper_mark_eV": -1.9}, "S 3p": {"electrons_per_atom": 3.9, "centre_eV": -2.98, "lower_mark_eV": -7.0, "upper_mark_eV": -0.1}, "Cl 3p": {"electrons_per_atom": 5.0, "centre_eV": -3.44, "lower_mark_eV": -7.0, "upper_mark_eV": -2.0}}, "shares_within_0.3_eV_of_the_valence_band_top_percent": {"C 2p": 49, "S 3p": 47, "O 2p": 1, "H 1s": 1, "Cl 3p": 1, "the rest": 2}, "shares_within_0.3_eV_of_the_conduction_band_bottom_percent": {"C 2p": 54, "O 2p": 31, "Cl 3p": 5, "S 3p": 1, "the rest": 7}, "shares_of_the_highest_filled_state_percent": {"C 2p": 48, "S 3p": 47, "O 2p": 2, "H 1s": 1, "the rest": 2}, "shares_of_the_lowest_empty_state_percent": {"C 2p": 52, "O 2p": 30, "Cl 3p": 5, "S 3p": 3, "N 2p": 1, "the rest": 9}}, "structure": {"cell": {"a": 8.071, "b": 8.416, "c": 13.194, "alpha": 71.59, "beta": 77.32, "gamma": 85.24}, "sites": [["C", "2i", 0.0022, 0.3948, 0.3332], ["C", "2i", 0.0598, 0.4108, 0.8673], ["C", "2i", 0.0813, 0.4824, 0.1375], ["C", "2i", 0.1397, 0.4993, 0.6706], ["C", "2i", 0.1141, 0.3844, 0.2381], ["C", "2i", 0.1696, 0.4019, 0.7718], ["C", "2i", 0.189, 0.8457, 0.2101], ["C", "2i", 0.2009, 0.9618, 0.2633], ["C", "2i", 0.2159, 0.9677, 0.6765], ["C", "2i", 0.2321, 0.8899, 0.097], ["C", "2i", 0.2541, 0.1239, 0.2032], ["C", "2i", 0.2538, 0.2053, 0.382], ["C", "2i", 0.2579, 0.2569, 0.2567], ["C", "2i", 0.2905, 0.0499, 0.0369], ["C", "2i", 0.3011, 0.1661, 0.0897], ["C", "2i", 0.4102, 0.776, 0.7843], ["C", "2i", 0.4123, 0.3187, 0.3594], ["C", "2i", 0.4405, 0.7902, 0.6019], ["C", "2i", 0.4366, 0.3382, 0.2363], ["H", "2i", 0.0819, 0.3319, 0.9459], ["H", "2i", 0.1418, 0.9562, 0.7579], ["H", "2i", 0.1465, 0.7201, 0.2574], ["H", "2i", 0.1664, 0.4789, 0.0624], ["H", "2i", 0.1671, 0.9255, 0.3517], ["H", "2i", 0.2241, 0.4918, 0.5962], ["H", "2i", 0.138, 0.9391, 0.6269], ["H", "2i", 0.2238, 0.8001, 0.0552], ["H", "2i", 0.2644, 0.0948, 0.6382], ["H", "2i", 0.2792, 0.3183, 0.7756], ["H", "2i", 0.2842, 0.0742, 0.4203], ["H", "2i", 0.3297, 0.0823, 0.9489], ["H", "2i", 0.3496, 0.2897, 0.0431], ["O", "2i", 0.344, 0.8001, 0.8693], ["O", "2i", 0.4075, 0.8288, 0.512], ["N", "2i", 0.3563, 0.8483, 0.6864], ["S", "2i", 0.0538, 0.2601, 0.4545], ["Cl", "2i", 0.3843, 0.4994, 0.3995], ["Cl", "2i", 0.4724, 0.5367, 0.1396]], "relaxed_in": "r²SCAN+rVV10", "starting_structure": "a measured one from the Crystallography Open Database"}, "ground_state": {"method": "r²SCAN+rVV10", "program": "our DFT code", "energy_above_hull_meV_per_atom": 267, "magnetic_order": "none"}, "notes_on_the_results": {"notes": ["What a shell has below the lowest energy that is counted, as in the 2s bands of N, O and F, is left out, so its count can be short. That limit may run through a band here, so the marks and centres of N 2p may depend on it.", "The remaining notes are on the crystal's structure and ground state.", "Its volume ends 6% smaller than in the measured structure from which it began. The calculation leaves out thermal and zero-point expansion."]}, "run_times": {"this_property": ["Our DFT code, r²SCAN+rVV10 single point with density of states (76 atoms, 48 k-points, 245-point k-mesh for the density of states): 10 min on 16 vCPUs (Intel Xeon)."]}}